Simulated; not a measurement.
{"formula": "LaFeBC", "space_group": "P4/nmm", "property": "orbital make-up of the electronic states", "method": {"name": "r²SCAN, with Löwdin's projections of the states", "program": "our DFT code", "known_error": "In our tests on 61 crystals, our DFT code and VASP agreed within 0.05 eV on a centre and 1 point on a share nine times in ten, but another choice of orbitals often changes a share by 10 to 60% of itself, and typically moves a centre by 0.1 eV, or by 0.3 for an early metal's d and 0.7 for a metal's p."}, "notes": ["Our DFT code projects the states on free atoms' orbitals, made orthogonal by Löwdin's method, and our own script averages over energy, so counts and shares are approximate.", "A shell's centre is the mean energy of the middle 80% of its filled states, over all its element's atoms, and its marks are the means around their 10% and 90% points. Its count includes its share of the bonds, so a formally empty shell has one too.", "Energies are from the Fermi level, and states are counted down to −12 eV, or −17 for La 5d, B 2p and C 2p. A shell may have gaps between its marks, so its centre is a mean and needn't be a level. Weight in a distant band can pull a mark far out, and the centre too.", "Densities of states are of both spins, and are converged to about 5%, except beside narrow peaks and in dips. Those at the Fermi level are averaged over about 0.1 eV, so beside a steep edge they take in its tail.", "The rest of the states lies in shells that aren't named, such as most elements' outer s, or in no orbital, as between the atoms. Most metals' empty p shells aren't projected on, so their neighbours' counts and shares take in part of that weight.", "The d shell of La is wide enough to take in part of the neighbours' states, so its weight in the filled states and at the Fermi level can be too high.", "The f shell of La is empty in the free atom, so its count is mixed in from other states, and its weight in the filled states and at the Fermi level depends much on the projection.", "The remaining notes are on the crystal's structure and ground state.", "r²SCAN puts the magnetic metals Cr, Fe and Co too low in energy beside many of their compounds, so one that has been made can seem unstable, most of all where that element is among its competing phases.", "r²SCAN can give a metal moments that are too large, or that the real one lacks, and can choose the wrong order."], "structure": {"origin_choice": 2, "cell": {"a": 3.787, "c": 8.133}, "sites": [["La", "2c", 0.25, 0.25, 0.3317], ["Fe", "2a", 0.75, 0.25, 0], ["B", "2c", 0.25, 0.25, 0.8436], ["C", "2c", 0.25, 0.25, 0.6618]], "relaxed_in": "r²SCAN", "starting_structure": "a guess, made by putting other elements into a known structure and scaling its cell"}, "values": {"filled_shells": {"La 5d": {"electrons_per_atom": 2.0, "centre_eV": -3.07, "lower_mark_eV": null, "upper_mark_eV": -0.4}, "La 4f": {"electrons_per_atom": 0.2, "centre_eV": -2.2, "lower_mark_eV": -6.5, "upper_mark_eV": -0.4}, "Fe 3d": {"electrons_per_atom": 6.6, "centre_eV": -2.83, "lower_mark_eV": -4.6, "upper_mark_eV": -0.8}, "B 2p": {"electrons_per_atom": 2.6, "centre_eV": -4.0, "lower_mark_eV": -9.0, "upper_mark_eV": -1.6}, "C 2p": {"electrons_per_atom": 3.2, "centre_eV": -2.76, "lower_mark_eV": -8.1, "upper_mark_eV": -0.8}}, "states_at_the_fermi_level_per_eV_per_atom": 0.31, "mean_states_per_eV_per_atom_in_ranges_from_the_fermi_level": {"−1.5 to 0 eV": 0.6, "−0.3 to 0 eV": 0.37, "0 to 0.3 eV": 0.43, "0 to 1.5 eV": 0.59}, "shares_at_the_fermi_level_percent": {"Fe 3d": 42, "La 5d": 24, "C 2p": 12, "B 2p": 11, "La 4f": 3, "the rest": 7}, "states_at_the_fermi_level_per_eV_per_atom_of_its_element": {"La 5d": 0.3, "La 4f": 0.04, "Fe 3d": 0.52, "B 2p": 0.13, "C 2p": 0.15}}, "ground_state": {"method": "r²SCAN", "program": "our DFT code", "energy_above_hull_meV_per_atom": 180, "magnetic_order": "antiferromagnetic"}, "notes_on_the_results": {"notes": ["Part of La 5d lies far down, among the s bands, which pull its lower mark down to −10.1 eV, so that isn't given as a value.", "Within 1.5 eV of the Fermi level the density of states, per eV and atom and averaged over about 0.1 eV, is highest (0.83) at +0.65 eV. Within 1.5 eV of the Fermi level it is lowest (0.31) at the Fermi level."]}, "run_times": {"this_property": ["Our DFT code, r²SCAN single point with density of states (16 atoms, 243 k-points, 1,156-point k-mesh for the density of states, spin-polarised): 52 s on 16 vCPUs (Intel Xeon)."]}}